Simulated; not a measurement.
{"formula": "LiSr3BiO6", "space_group": "C2/c", "property": "band gap", "method": {"name": "HSE06, without phonons or spin–orbit coupling, but for the values that name the coupling", "program": "dft", "known_error": "In our tests on 150 semiconductors to which it gave 1 to 4 eV, HSE06 missed the measured gap by 0.3 eV on average, and was up to about 1 eV too narrow in ionic ones."}, "notes": ["The change that spin–orbit coupling makes to the gap is from HSE06 made self-consistent with it.", "Coordinates of k are in the reciprocal axes of the conventional cell."], "structure": {"cell": {"a": 9.538, "b": 9.969, "c": 6.882, "beta": 93.45}, "sites": [["Li", "4e", 0, 0.7302, 0.25], ["Sr", "4e", 0, 0.0993, 0.25], ["Sr", "8f", 0.1768, 0.4245, 0.3969], ["Bi", "4c", 0.25, 0.25, 0], ["O", "8f", 0.0623, 0.3537, 0.0424], ["O", "8f", 0.1337, 0.0768, 0.9252], ["O", "8f", 0.2326, 0.3118, 0.7083]], "relaxed_in": "r²SCAN", "starting_structure": "a calculated one from the Materials Project"}, "values": {"band_gap_eV": 3.68, "gap_type": "indirect", "valence_top_at": "zone-boundary point k = (0, 1, 0)", "conduction_bottom_at": "Γ", "least_direct_gap_eV": 3.93, "least_direct_gap_at": "Γ", "band_gap_with_spin_orbit_eV": 3.71, "least_direct_gap_with_spin_orbit_eV": 3.96}, "ground_state": {"method": "r²SCAN", "program": "dft", "energy_above_hull_meV_per_atom": 0, "band_gap_eV": 2.67, "band_gap_with_spin_orbit_eV": 2.7, "magnetic_order": "none"}, "notes_on_the_results": {"notes": ["The remaining notes are on the crystal's structure and ground state.", "The crystal's relaxation began in space group Cc with 22 atoms in the primitive cell, and ended within 0.03 Å of the higher symmetry of space group C2/c."]}, "run_times": {"this_property": ["HSE06 single point (22 atoms, 32 k-points): 57 s on 16 vCPUs (Intel Xeon).", "HSE06 single point with band energies (22 atoms, 18 k-points, bands at 1 k-point): 24 s on 16 vCPUs (Intel Xeon).", "HSE06+SOC single point with band energies (22 atoms, 18 k-points, bands at 1 k-point): 2.9 min on 32 vCPUs (Intel Xeon).", "Together these used 1.9 vCPU-hours."]}}